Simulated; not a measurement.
{"formula": "Ni3CoF8", "space_group": "C222", "property": "orbital make-up of the electronic states", "method": {"name": "r²SCAN+U (U = 2.4 eV on Ni and 2.3 eV on Co), with Löwdin's projections of the states", "program": "our DFT code", "known_error": "In our tests on eleven compounds of Cr to Ni, VASP's U, which acts on other orbitals than our DFT code's, gave the d states 1 to 9 points more of the valence edge, in one made the lowest empty state another band's, and moved the d states' centre up by up to 0.4 eV and the anion's p down by up to 0.6 in the five where those were compared, while another choice of orbitals often changes a share by 10 to 60% of itself."}, "notes": ["Our DFT code projects the states on free atoms' orbitals, made orthogonal by Löwdin's method, and our own script averages over energy, so counts and shares are approximate.", "A shell's centre is the mean energy of the middle 80% of its filled states, over all its element's atoms, and its marks are the means around their 10% and 90% points. Its count includes its share of the bonds, so a formally empty shell has one too.", "What a shell has below the lowest energy that is counted, as in the 2s bands of N, O and F, is left out, so its count can be short.", "Energies are from the valence-band top, and states are counted down to −12 eV. A shell may have gaps between its marks, so its centre is a mean and needn't be a level. Weight in a distant band can pull a mark far out, and the centre too.", "The U lowers the filled states of the shell that it acts on and raises the empty ones, so these figures depend on its size.", "The shares of the highest filled and the lowest empty state are means over any states that are degenerate with them. Those within 0.3 eV can differ, since a flatter band nearby can outweigh that state.", "The rest of the states lies in shells that aren't named, such as most elements' outer s, or in no orbital, as between the atoms. Most metals' empty p shells aren't projected on, so their neighbours' counts and shares take in part of that weight.", "The remaining notes are on the crystal's structure and ground state.", "In our tests on five chlorides and bromides, the gap in r²SCAN with a U was up to 1.5 eV too narrow. We have tested no fluoride, whose gap may be several eV too narrow.", "r²SCAN+U can choose the wrong magnetic order, or give one to a crystal that really has none."], "caution": "The crystal's structure or ground state is in some doubt; see the notes after the results.", "values": {"filled_shells": {"Ni 3d": {"electrons_per_atom": 8.1, "centre_eV": -2.59, "lower_mark_eV": -5.7, "upper_mark_eV": -1.2}, "Co 3d": {"electrons_per_atom": 7.1, "centre_eV": -2.06, "lower_mark_eV": -5.4, "upper_mark_eV": 0.0}, "F 2p": {"electrons_per_atom": 5.7, "centre_eV": -3.96, "lower_mark_eV": -5.8, "upper_mark_eV": -1.6}}, "shares_within_0.3_eV_of_the_valence_band_top_percent": {"Co 3d": 85, "F 2p": 12, "Ni 3d": 2, "the rest": 1}, "shares_within_0.3_eV_of_the_conduction_band_bottom_percent": {"Ni 3d": 71, "Co 3d": 20, "F 2p": 7, "the rest": 3}, "shares_of_the_highest_filled_state_percent": {"Co 3d": 85, "F 2p": 14}, "shares_of_the_lowest_empty_state_percent": {"Ni 3d": 83, "Co 3d": 5, "F 2p": 5, "the rest": 7}, "other_spins_edge_below_the_valence_band_top_eV": 0.69, "other_spins_edge_above_the_conduction_band_bottom_eV": 0.01, "top_and_bottom_have_opposite_spins": false}, "structure": {"cell": {"a": 5.431, "b": 9.196, "c": 5.979}, "sites": [["Ni", "2a", 0, 0, 0], ["Ni", "4k", 0.25, 0.25, 0.7518], ["Co", "2d", 0, 0, 0.5], ["F", "4g", 0, 0.219, 0], ["F", "4h", 0, 0.2217, 0.5], ["F", "8l", 0.2442, 0.0311, 0.7538]], "relaxed_in": "r²SCAN+U (U = 2.4 eV on Ni and 2.3 eV on Co)", "starting_structure": "a calculated one from the Alexandria database"}, "ground_state": {"method": "r²SCAN+U", "program": "our DFT code", "energy_above_hull_meV_per_atom": 100, "magnetic_order": "ferrimagnetic", "kind_of_order_is_decided_in_this_method": false}, "notes_on_the_results": {"notes": ["The remaining notes are on the crystal's structure and ground state.", "The magnetic order is undecided, since the lowest states are too close to rank with confidence.", "The electrons with a U may settle in several states, and this is the lowest that a search found in this cell."]}, "run_times": {"this_property": ["Our DFT code, r²SCAN+U single point with density of states (12 atoms, 180 k-points, 1,440-point k-mesh for the density of states, spin-polarised): 1.7 min on 16 vCPUs (AMD EPYC)."]}}